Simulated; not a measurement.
{"formula": "PtIrO4", "space_group": "P2/m", "property": "orbital make-up of the electronic states", "method": {"name": "r²SCAN, with Löwdin's projections of the states", "program": "our DFT code", "known_error": "In our tests on 61 crystals, our DFT code and VASP agreed within 0.05 eV on a centre and 1 point on a share nine times in ten, but another choice of orbitals often changes a share by 10 to 60% of itself, and typically moves a centre by 0.1 eV, or by 0.3 for an early metal's d and 0.7 for a metal's p."}, "notes": ["Our DFT code projects the states on free atoms' orbitals, made orthogonal by Löwdin's method, and our own script averages over energy, so counts and shares are approximate.", "A shell's centre is the mean energy of the middle 80% of its filled states, over all its element's atoms, and its marks are the means around their 10% and 90% points. Its count includes its share of the bonds, so a formally empty shell has one too.", "What a shell has below the lowest energy that is counted, as in the 2s bands of N, O and F, is left out, so its count can be short.", "Energies are from the Fermi level, and states are counted down to −12 eV. A shell may have gaps between its marks, so its centre is a mean and needn't be a level. Weight in a distant band can pull a mark far out, and the centre too.", "Densities of states are of both spins, and are converged to about 5%, except beside narrow peaks and in dips. Those at the Fermi level are averaged over about 0.1 eV, so beside a steep edge they take in its tail.", "The rest of the states lies in shells that aren't named, such as most elements' outer s, or in no orbital, as between the atoms. Most metals' empty p shells aren't projected on, so their neighbours' counts and shares take in part of that weight.", "These states are calculated without spin–orbit coupling, which would split Ir 5d and Pt 5d.", "The remaining notes are on the crystal's structure and ground state.", "Without a U, r²SCAN can turn an insulating oxide or halide with moments into a metal.", "The magnetic orders were compared without spin–orbit coupling, which is strong on Ir, and can change which is lowest.", "r²SCAN can give a metal moments that are too large, or that the real one lacks, and can choose the wrong order."], "values": {"filled_shells": {"Pt 5d": {"electrons_per_atom": 7.6, "centre_eV": -4.74, "lower_mark_eV": -8.4, "upper_mark_eV": -1.7}, "Ir 5d": {"electrons_per_atom": 6.7, "centre_eV": -3.84, "lower_mark_eV": -8.3, "upper_mark_eV": -0.7}, "O 2p": {"electrons_per_atom": 4.9, "centre_eV": -5.35, "lower_mark_eV": -8.5, "upper_mark_eV": -1.7}}, "states_at_the_fermi_level_per_eV_per_atom": 0.25, "mean_states_per_eV_per_atom_in_ranges_from_the_fermi_level": {"−1.5 to 0 eV": 0.44, "−0.3 to 0 eV": 0.4, "0 to 0.3 eV": 0.26, "0 to 1.5 eV": 0.27}, "shares_at_the_fermi_level_percent": {"Ir 5d": 41, "O 2p": 40, "Pt 5d": 15, "the rest": 4}, "states_at_the_fermi_level_per_eV_per_atom_of_its_element": {"Pt 5d": 0.22, "Ir 5d": 0.62, "O 2p": 0.15}}, "structure": {"cell": {"a": 4.439, "b": 3.166, "c": 4.579, "beta": 90.16}, "sites": [["Pt", "1a", 0, 0, 0], ["Ir", "1h", 0.5, 0.5, 0.5], ["O", "2m", 0.2865, 0, 0.6658], ["O", "2n", 0.2254, 0.5, 0.1645]], "relaxed_in": "r²SCAN", "starting_structure": "a calculated one from the Open Quantum Materials Database"}, "ground_state": {"method": "r²SCAN", "program": "our DFT code", "energy_above_hull_meV_per_atom": 24, "magnetic_order": "antiferromagnetic"}, "notes_on_the_results": {"notes": ["Within 1.5 eV of the Fermi level the density of states, per eV and atom and averaged over about 0.1 eV, is highest (0.60) at −1.40 eV. Within 1.5 eV of the Fermi level it is lowest (0.13) at +0.80 eV.", "The remaining notes are on the crystal's structure and ground state.", "Spin–orbit coupling takes the ground state's density of states at the Fermi level from 0.25 to 0.17 per eV per atom."]}, "run_times": {"this_property": ["Our DFT code, r²SCAN single point with density of states (12 atoms, 352 k-points, 2,352-point k-mesh for the density of states, spin-polarised): 46 s on 16 vCPUs (AMD EPYC)."]}}